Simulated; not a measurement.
{"formula": "Na4Zr3S8", "space_group": "R-3m", "property": "relaxed structure and formation energy", "method": {"name": "r²SCAN", "program": "dft", "known_error": "On compounds other than oxides and halides in our tests, it missed measured formation enthalpies by 0.06 eV per atom and volumes by 1.6% on average. Its competing phases and elements may have used any of our builds. Put on one zero, their energies agreed within 0.13 meV per atom in nine of ten, but about one magnetic run in fifty ended in another state."}, "notes": ["A learned potential took the relaxation's first steps, and DFT finished it. No distortion of lower symmetry was looked for, except any that an order of spins or orbitals brings, so the crystal may be unstable against one.", "The hull is built from a list of measured and predicted phases of these elements, in the same method. Most of those were relaxed by a learned potential and then loosely by DFT, which in a few left the potential's cell as it was.", "In our tests the cohesive energies of 22 transition metals missed by 0.4 eV per atom on average, and a compound carries its elements' errors in proportion.", "A label such as Na1 counts that element's sites, in the structure's order.", "The formation energy is relative to bcc Na, ω-Zr (lower in r²SCAN than its usual form) and orthorhombic S₈.", "Our list of phases has no other structure of this formula, so none was compared.", "The gap in r²SCAN is typically 20 to 30% too narrow, by our tests."], "structure": {"cell": {"a": 7.585, "c": 21.28}, "sites": [["Na", "3a", 0, 0, 0], ["Na", "3b", 0, 0, 0.5], ["Na", "6c", 0, 0, 0.3593], ["Zr", "9d", 0.5, 0, 0.5], ["S", "6c", 0, 0, 0.2333], ["S", "18h", 0.1559, 0.8441, 0.0984]], "relaxed_in": "r²SCAN", "before_relaxation": {"source": "a calculated one from the Alexandria database", "space_group": "R-3m", "cell": {"a": 7.611, "c": 21.489}, "sites": [["Na", "3a", 0, 0, 0], ["Na", "3b", 0, 0, 0.5], ["Na", "6c", 0, 0, 0.359], ["Zr", "9d", 0.5, 0, 0.5], ["S", "6c", 0, 0, 0.2333], ["S", "18h", 0.1555, 0.8445, 0.0984]]}}, "values": {"formation_energy_eV_per_atom": -1.673, "energy_above_hull_meV_per_atom": 59, "cohesive_energy_eV_per_atom": 4.67, "band_gap_eV": 1.52, "gap_is_direct": true, "least_direct_gap_eV": 1.52, "density_g_per_cm3": 2.92, "volume_Å3_per_atom": 23.56, "magnetic_order": "none", "dimensions_of_bonding": 3, "is_polar": false, "nearest_neighbours_Å": {"Zr–S": 2.57, "Na–S": 2.68}, "neighbours": {"Na1": "6 S at 2.93 Å", "Na2": "6 S at 2.75 Å [NaS₆ octahedron, angles 85 to 95°]", "Na3": "4 S (1 at 2.68 and 3 at 2.79 Å) [NaS₄, with angles of 93 and 123°]", "Zr": "6 S (4 at 2.57 and 2 at 2.61 Å) [ZrS₆ octahedron, angles 86 to 94°]", "S1": "3 Zr at 2.61 Å and 1 Na at 2.68 Å", "S2": "2 Zr at 2.57 Å and 3 Na (1 at 2.75, 1 at 2.79 and 1 at 2.93 Å)"}, "shortest_distances_of_other_pairs_Å": {"Na–Na": 2.99, "Na–Zr": 3.79, "Zr–Zr": 3.79}, "lowest_mixture_of_other_formulas": [{"formula": "Na2ZrS3", "space_group": "C2/m", "share_of_atoms": 0.8, "formation_energy_eV_per_atom": -1.718, "structure_is_from": "the Materials Project"}, {"formula": "ZrS2", "space_group": "P-3m1", "share_of_atoms": 0.2, "formation_energy_eV_per_atom": -1.793, "structure_is_from": "the Materials Project"}], "energy_above_that_mixture_meV_per_atom": 59}, "notes_on_the_results": {"notes": ["Through its 6 S, Na1 shares edges with 6 Zr, and corners with 12 Na (Na–S–Na 101 to 166°). Through its 6 S, Na2 shares faces with 2 Na, edges with 6 Zr, and corners with 6 Na (Na–S–Na 166°). Through its 4 S, Na3 shares a face with 1 Na, and corners with 3 Na (Na–S–Na 101°) and 9 Zr. Through its 6 S, Zr shares edges with 4 Na and 4 Zr, and corners with 6 Na.", "No moments survive from a start with parallel spins.", "The band gap is direct, at Γ."]}, "run_times": {"relaxation_and_ground_state": ["The learned potential PET-MAD, first guess at the structure, which DFT may not use (15 atoms): 11 s on 4 vCPUs (AMD EPYC).", "r²SCAN single point, 2 runs (15 atoms): 16 s (3×3×3 k-mesh, spin-polarised) and 18 s (5×5×5 k-mesh) on 4 vCPUs (Intel Xeon).", "r²SCAN relaxation (15 atoms, 3×3×3 k-mesh, 5 steps): 13 s on 4 vCPUs (Intel Xeon).", "r²SCAN single point with band energies, 2 runs (15 atoms, 3×3×3 k-mesh): 12 s (bands at 3 k-points) and 22 s (bands at 39 k-points) on 4 vCPUs (Intel Xeon).", "Together these used 6.1 vCPU-minutes."]}}